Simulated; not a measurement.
{"title": "Diffusion of Sc through OsAl, by Os vacancies", "series": ["Guests in OsAl, on the Os site", "Sc in intermetallic compounds, on a host atom's site"], "method": "Plane-wave PAW DFT in our DFT code, in a neutral periodic cell of the ideal crystal, of fixed size, at 0 K, with no zero-point energy or spin–orbit coupling. The learned potential PET-MAD-S 1.6 proposed starting structures, and gives none of the values. r²SCAN relaxed them with quicker settings: a 2×2×2 k-mesh, a smearing of 0.2 eV, coarser grids, larger cores for a host's late metals, and plane waves that fade out around 390 eV. r²SCAN's energies are single points at those structures, on a 5×5×5 mesh (interpolated from a coarser one) with that cutoff at 570 eV and a search for lower electronic and magnetic states, and are extrapolated from a smearing of 0.1 eV to none. PBEsol, RPBE and optB86b-vdW gave single points on the coarse mesh, with spin only where r²SCAN has moments and with those structures stretched to each one's own lattice, and take r²SCAN's correction for the mesh.", "search": "The potential found 7 forms and tried 40 paths between them. r²SCAN then made 7 relaxations, screened the saddles that could matter by single points, and made 4 climbing-image elastic bands, from bent starts. No saddle's vibrations were calculated. The search allows one vacancy, within 5.4 Å of the guest, and at most one host atom on a wrong site, so it leaves out clusters of vacancies. This is diffusion through the perfect lattice, while in a real film grain boundaries are often much faster.", "definitions": "The migration barrier is the highest saddle of the lowest path found on which the guest can travel without end, over the defect's lowest form. The pair has to travel as a whole, so the vacancy must also get round the guest, or leave it and come back. A binding energy is positive where the two attract. The activation energies are the highest saddle over the lone guest on its site, with and without the cost of making the vacancy, and hold at low temperature while few guests are paired. But where a vacancy costs less than the binding energy, most guests on these sites are paired in equilibrium, so the one with equilibrium vacancies counts from the pair, and equals the migration barrier. Clusters aren't allowed for. A guest that prefers another sort of site has to pay that difference too. A removed host atom goes to a reservoir at either of two limits. Each is where the host meets that pure element (hexagonal close-packed Os; face-centred cubic Al) or, if that comes first, where the other element's vacancies cost nothing. Each method has its own limits, which are named as in r²SCAN. These are outer bounds, which ignore antisites, the host's other compounds and any that the guest would form. A relaxation volume is by how much the defect would swell a free crystal, and directions are on the conventional cell's three axes.", "known_errors": "Against measurements, the main method's activation energies with equilibrium vacancies, taken at a pure element's chemical potential or midway between the two and not at these records' narrower limits, were 51% off on average (2.25 eV, and at worst 101% too high, for Mo in MoSi₂) for 10 cases in TiC, ZrC, NbC, NiAl, MoSi₂, TiSi₂, CoSi₂ and TiN, and 9 were too high. That misses our mark for the values. The other functionals erred alike. The cell's size and the search's limits explain a part. The rest, which wasn't tested, is probably that real samples are off stoichiometry, and diffuse by clusters of defects or along boundaries. So diffusion in a real film may be many decades faster. The barrier wasn't checked apart from the other terms. In tests, a final mesh 1.6 times as dense moved 9 barriers by 0.01 eV on average (0.4% of their size, and 0.03 eV at most), and 21 vacancies' formation energies by 0.03 eV on average (1.4% of their size, and 0.13 eV at most). Cells of twice the size moved 14 barriers by 0.09 eV on average (3.0% of their size, and 0.39 eV at most), and 12 vacancies' formation energies by 0.07 eV on average (2.3% of their size, and 0.29 eV at most). VASP in our DFT code's place moved 7 barriers by 0.01 eV on average (0.3% of their size, and 0.02 eV at most), and 4 vacancies' formation energies by 0.01 eV on average (0.3% of their size, and 0.02 eV at most). The search can miss a lower path or form. Of 53 routes that a test searched again, twice as hard and with other potentials, 4 ended with a saddle or a resting form over 0.1 eV lower, and 2 with one that much higher, by up to 23% of the barrier. Binding energies are less sure in proportion. The denser mesh moved 7 of them by 0.03 eV on average (9% of their size, and 0.06 eV at most), and the larger cells moved 10 by 0.04 eV (10%, and 0.14 eV at most).", "doubts": ["Some of these results are doubtful; see the notes after them."], "host": {"name": "OsAl", "structure": "CsCl type", "space_group": "Pm-3m (221)", "r²SCAN lattice constants, Å": [2.998, 2.998, 2.998], "r²SCAN bulk modulus, GPa": 253, "supercell": "108 sites, at least 12.72 Å from their images", "formation energy, eV per atom": {"r²SCAN": -0.44, "PBEsol": -0.35, "RPBE": -0.36, "optB86b-vdW": -0.37}, "r²SCAN mean Bader charges, e": {"Os": -2.29, "Al": 2.29}, "r²SCAN chemical potentials, in eV from the pure elements'": {"Os-rich": {"Os": 0.0, "Al": -0.89}, "Al-rich": {"Os": -0.89, "Al": 0.0}}}, "values": {"migration barrier, eV": {"r²SCAN": 2.87, "PBEsol": 2.97, "RPBE": 2.68, "optB86b-vdW": 2.78}, "vacancy's formation energy, eV": {"against pure Os": {"r²SCAN": 1.46, "PBEsol": 1.39, "RPBE": 1.25, "optB86b-vdW": 1.36}, "Os-rich": {"r²SCAN": 1.46, "PBEsol": 1.39, "RPBE": 1.25, "optB86b-vdW": 1.36}, "Al-rich": {"r²SCAN": 0.57, "PBEsol": 0.69, "RPBE": 0.53, "optB86b-vdW": 0.63}}, "activation energy with equilibrium vacancies, eV": {"Os-rich": {"r²SCAN": 4.11, "PBEsol": 4.18, "RPBE": 3.78, "optB86b-vdW": 3.98}, "Al-rich": {"r²SCAN": 3.22, "PBEsol": 3.48, "RPBE": 3.06, "optB86b-vdW": 3.25}}, "binding energy of the lowest pair, eV": {"r²SCAN": 0.22, "PBEsol": 0.17, "RPBE": 0.15, "optB86b-vdW": 0.16}, "activation energy at a fixed concentration of vacancies, eV": {"r²SCAN": 2.65, "PBEsol": 2.79, "RPBE": 2.53, "optB86b-vdW": 2.62}, "r²SCAN binding energy of a pair 5.19 Å apart, partly with the quicker settings, eV": -0.06, "the path's highest hop that moves the guest": {"note": "Only converged hops that the travel needs count here, and not any that merely lead to its start, so the printed path can have a higher one.", "in which": "the guest moves 3.05 Å", "its top over the lowest pair, eV": {"r²SCAN": 1.68, "PBEsol": 1.66, "RPBE": 1.53, "optB86b-vdW": 1.64}}, "directions": "That barrier is for travel in all three dimensions.", "agreement": "r²SCAN, PBEsol, RPBE and optB86b-vdW put the migration barrier from 2.68 to 2.97 eV, a spread of 10% of r²SCAN's value."}, "rates": {"about": "Each is log₁₀ of a rate in s⁻¹, as ν exp(−E/kT) with that functional's energy. ν is 2.8 THz, the frequency in a sine-shaped well of the limiting hop's r²SCAN height, length and mass. That leaves out the entropy and the number of equivalent hops, which can add two or more decades, and an error of 0.1 eV is 0.75 decades at 400 °C.", "one pair's passages over the highest saddle": {"100 °C": {"r²SCAN": -26.4, "PBEsol": -27.6, "RPBE": -23.8, "optB86b-vdW": -25.0}, "400 °C": {"r²SCAN": -9.1, "PBEsol": -9.8, "RPBE": -7.6, "optB86b-vdW": -8.3}, "800 °C": {"r²SCAN": -1.0, "PBEsol": -1.5, "RPBE": -0.2, "optB86b-vdW": -0.6}}}, "the lowest form, in r²SCAN": {"form": "The guest is on a site of Al, 0.1 Å from its centre. Empty or shared site: Os (2.5 Å from the guest). An atom of Al (2.8 Å from the guest) stands on a site of Os.", "guest's nearest atoms' distances, Å": {"Os": [2.63, 2.65, 2.65, 2.68, 2.68, 2.72], "Al": [2.82, 2.92, 3.01, 3.01, 3.04, 3.04, 3.13]}, "guest's Bader charge, e": 1.5, "guest's Bader volume, Å³": 9.5, "guest's moment, μB": 0.0, "relaxation volume, Å³": 7.3, "atoms around the guest (x y z from it, Å)": "Os 1.56 1.56 -1.45; Os -1.52 1.60 -1.47; Os 1.60 -1.52 -1.47; Os -1.51 1.51 1.62; Os 1.51 -1.51 1.62; Os 1.55 1.55 1.61; Al -1.53 -1.53 1.81; Al 0.03 0.03 -2.92; Al 0.03 3.01 0.10; Al 3.01 0.03 0.10; Al -3.03 0.11 0.05; Al 0.11 -3.04 0.05; Al 0.10 0.09 3.13"}, "the highest saddle, in r²SCAN": {"on a hop in which": "an atom of Os moves 3.05 Å", "that atom's nearest atoms' distances, Å": {"Al": [2.4, 2.4, 2.41, 2.41]}, "guest's nearest atoms' distances, Å": {"Al": [2.71, 2.71, 2.75, 2.75, 2.76, 2.76, 2.78, 2.78], "Os": [2.89, 2.91, 2.96, 2.98, 2.98, 3.28]}, "guest's Bader charge, e": 1.43, "guest's Bader volume, Å³": 10.1, "guest's moment, μB": 0.0, "relaxation volume, Å³": 10.6, "atoms around the guest (x y z from it, Å)": "Al 1.33 -1.77 1.56; Al 1.33 1.77 1.56; Al -1.60 1.61 1.55; Al -1.60 -1.61 1.55; Al 1.55 1.62 -1.61; Al 1.55 -1.62 -1.61; Al -1.63 1.56 -1.62; Al -1.63 -1.56 -1.62; Os -0.03 0.00 2.89; Os 0.02 0.00 -2.91; Os -2.96 0.00 -0.01; Os -0.07 2.98 -0.08; Os -0.07 -2.98 -0.08; Os 2.95 0.00 1.43"}, "path": {"about": "Energies here are r²SCAN's with the quicker settings, over form A, which is the lowest with the final ones. These hops can be repeated without end, and each round advances the guest by 1.73 Å along [1 -1 1] on average.", "forms": {"A": {"energy, eV": 0.0, "form": "The guest is on a site of Al, 0.1 Å from its centre. Empty or shared site: Os (2.5 Å from the guest). An atom of Al (2.8 Å from the guest) stands on a site of Os."}, "B": {"energy, eV": 0.12, "form": "The guest is on a site of Os, 0.03 Å from its centre. Empty site: Os (3.0 Å from the guest)."}, "C": {"energy, eV": 0.22, "form": "The guest is on a site of Os, 0.02 Å from its centre. Empty site: Os (4.2 Å from the guest)."}}, "hops": [{"from": "A", "to": "B", "in which": "an atom of Al moves 2.9 Å and the guest moves 2.52 Å", "top, eV": 2.47}, {"from": "B", "to": "C", "in which": "an atom of Os moves 3.05 Å", "top, eV": 3.03}, {"from": "C", "to": "B", "in which": "an atom of Os moves 3.05 Å", "top, eV": 3.03}, {"from": "B", "to": "B", "in which": "the guest moves 3.05 Å", "top, eV": 1.72}, {"from": "B", "to": "A", "in which": "an atom of Al moves 2.9 Å and the guest moves 2.52 Å", "top, eV": 2.47}]}, "notes_on_the_results": {"doubts": ["A host atom's hop limits the path, and atoms can take wrong sites well under its top. Cycles with two host atoms on wrong sites weren't tried, so the barrier is an upper bound.", "The host's atoms are arranged otherwise in the lowest pair than round the lone vacancy. The other methods take r²SCAN's choice for each, which may itself make their binding energies differ."]}, "run_times": ["r²SCAN relaxation of the perfect supercell, in our DFT code (108 atoms): 31 s on 16 vCPUs (AMD EPYC).", "r²SCAN single points at the full cutoff, on the fine mesh with a search for lower electronic states, and on the coarse mesh, in our DFT code, 6 runs (107 to 108 atoms): 37 to 70 s each on one H100.", "single points in PBEsol, RPBE, optB86b-vdW, in our DFT code, 4 runs (107 to 108 atoms): 16 to 22 s each on one H100.", "relaxations of a reference crystal or molecule in each functional, in our DFT code, 8 runs (1 to 2 atoms): 6 to 34 s each on 8 vCPUs (AMD EPYC).", "a search for forms and paths with the learned potential PET-MAD-S 1.6, which only proposes structures (107 atoms): 601 s on 8 vCPUs (Intel Xeon).", "a stretch of the search for the lowest path, which is many r²SCAN relaxations and elastic bands, in our DFT code (107 atoms): 67 s on one H100.", "a search for single sites' forms with the learned potential PET-MAD-S 1.6, which only proposes structures, 2 runs (107 to 108 atoms): 49 to 306 s each on 4 vCPUs (Intel Xeon).", "r²SCAN relaxations of one site, in our DFT code, 2 runs (107 to 108 atoms): 28 to 53 s each on 8 vCPUs (AMD EPYC, AMD EPYC 9755)."]}